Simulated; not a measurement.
{"formula": "Li3P", "space_group": "P6_3/mmc", "property": "point defect", "of": {"defect": "C on P's site"}, "method": {"name": "r²SCAN supercell at one k-point, searched from several starting structures in PBEsol, corrected for its size, and set against HSE06's band edges", "program": "VASP 6.6.1, with our DFT code for the band edges and the permittivity, and pydefect 0.10.1 for the correction", "known_error": "Twenty-four acceptors' levels were 0.26 eV from measured ones on average, and mostly too deep; formation energies were 0.5 eV off for Schottky and Frenkel pairs, nearly all in halides, and a like calculation of neutral oxygen vacancies was 0.8 eV off."}, "notes": ["Charges from +1 to −1 were calculated, in a supercell of 64 atoms whose images lie 10.5 Å apart. There, at one mean-value k-point, away from Γ, VASP relaxed nine defect structures with PBEsol, and then, with r²SCAN, the best at each charge that the defect held. A relaxation stops, often at its first step in the second functional, once it is predicted to gain under 4 meV more in the first or 8 meV in the second, and that gain is counted. One that runs out of steps may have up to 50 meV left. The size correction (after Kumagai and Oba) uses a static permittivity of 10.9 to 11.0 by axis.", "Aligned by the mean electrostatic potential, HSE06's valence-band top lies 0.32 eV below r²SCAN's, and its conduction-band bottom 0.13 eV below r²SCAN's, whose gap is 1.11 eV with the supercell's settings. Unless it is said below, a deep level stays put while those edges move, so its depth changes by that edge's shift.", "Each charge's spin was chosen at a k-point that splits degenerate levels, and in PBEsol unless another came close there, so a higher one may be the true one. Only the nearest neighbours are listed, so longer bonds may be left out."], "caution": "The crystal's structure or ground state is in some doubt; see the notes after the results.", "values": {"host_band_gap_eV": 1.3, "stable_charges": [1, 0, -1], "transition_levels": [{"charges": "+1/0", "above_valence_band_eV": 0.34, "below_conduction_band_eV": 0.96}, {"charges": "0/-1", "above_valence_band_eV": 0.99, "below_conduction_band_eV": 0.31}], "formation_energy_with_fermi_level_at_valence_band_top_eV": {"+1": 1.96, "0": 2.3, "-1": 3.29}, "formation_energy_with_fermi_level_in_mid_gap_eV": 2.3, "growth_for_these_energies": {"favours_the_defect": "most", "chemical_potentials_from_elements_at_0_K_eV": {"C": -0.24, "P": -3.19}, "in_equilibrium_with": ["elemental Li", "solid Li₄C₃ from OQMD"]}, "unpaired_electrons": {"+1": 2, "0": 1, "-1": 0}, "capture_of_a_carrier": {"charge_before": -1, "captures": "hole", "zero_phonon_line_eV": 0.99, "relaxation_energy_eV": 0.31, "mean_phonon_energy_meV": 47, "huang_rhys_factor": 6.6, "classical_barrier_to_nonradiative_capture_eV": 0.37, "emission_peak_if_radiative_eV": 0.68, "emission_width_at_300_K_eV": 0.34}}, "structure": {"cell": {"a": 4.229, "c": 7.557}, "sites": [["Li", "2b", 0, 0, 0.25], ["Li", "4f", "1/3", "2/3", 0.5843], ["P", "2c", "1/3", "2/3", 0.25]], "relaxed_in": "r²SCAN", "starting_structure": "a measured one from the Crystallography Open Database"}, "ground_state": {"method": "r²SCAN", "program": "our DFT code", "energy_above_hull_meV_per_atom": 0, "magnetic_order": "none"}, "notes_on_the_results": {"notes": ["At a charge of −1, it has 11 Li at 2.16 to 2.73 Å, where P had 11 Li at 2.44 to 2.74 Å. At a charge of 0, with one unpaired electron and 63% of the atoms' spin on one C, it has 11 Li at 2.18 to 2.81 Å, where P had 11 Li at 2.44 to 2.74 Å. At a charge of +1, with two unpaired electrons and 61% of the atoms' spin on one C, it has 11 Li at 2.22 to 2.91 Å, where P had 11 Li at 2.44 to 2.74 Å.", "At a charge of −1 the defect can capture a hole from the valence-band top, which frees 0.99 eV. The atoms then move, by 1.0 amu^½ Å in mass-weighted distance, and give 0.31 eV to phonons, so the emission peaks at 0.68 eV. Of that relaxation, 0.13 eV is the correction for the cell's size, mostly for the ions' polarisation beyond it. The motion and its forces are only those within the cell. By the forces that set off that motion, the phonons' mean energy is 47 meV, and so the Huang–Rhys factor is 6.6. That makes the band 0.29 eV wide at half its height in the cold, and 0.34 eV at 300 K. The two states' parabolas cross 0.37 eV up, which is the classical barrier to capture without light. Any error in HSE06's gap passes into these energies. Stiff modes rule the phonons' mean energy, so the Huang–Rhys factor is a lower bound. In our tests in GaN, this method's emission peaks were 0.15 to 0.9 eV too low.", "The remaining notes are on the crystal's structure and ground state.", "Learned potentials relaxed some other structures of this formula and put them higher, and DFT didn't calculate them, so one may still be lower.", "At its size, the gap in r²SCAN is typically 20 to 40% too narrow, by our tests, and can be under half the real one."]}, "run_times": {"this_property": ["Our DFT code, r²SCAN single point (8 atoms, 108 k-points): 4 s on 4 vCPUs (Intel Xeon).", "Our DFT code, HSE06 single point with band energies (8 atoms, 196 k-points, bands at 2 k-points): 25 s on 16 vCPUs (Intel Xeon).", "Our DFT code, r²SCAN single point with band energies (8 atoms, 196 k-points, bands at 4 k-points): 6 s on 4 vCPUs (Intel Xeon).", "Our DFT code, r²SCAN DFPT Γ-point phonons, permittivity and Born charges with their ground state (8 atoms, 196 k-points, further k-points of its own for the field's response): 17 s on 16 vCPUs (Intel Xeon).", "pydefect, finite-size charge corrections, 10 runs: 2 to 3 s each on 4 vCPUs (AMD EPYC), summing to 22 s.", "Its runs, timed or not, include those on the perfect crystal, and any on an element, but not those behind its hull of competing phases."]}}